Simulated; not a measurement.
{"formula": "C12H14O5S", "space_group": "P-1", "property": "relaxed structure and formation energy", "method": {"name": "r²SCAN+rVV10", "program": "dft", "known_error": "On molecular and organic crystals with hydrogen in our tests, none with a Hubbard U, it put 14 formation energies 0.1 eV per atom below their measured enthalpies, and made volumes 5% too small, on average. Its competing phases and elements may have used any of our builds. Put on one zero, their energies agreed within 0.13 meV per atom in nine of ten, but about one magnetic run in fifty ended in another state."}, "notes": ["The hull is built from a list of measured and predicted phases of these elements, in the same method. Most of those were relaxed by a learned potential and then loosely by DFT, which in a few left the potential's cell as it was.", "The formation energy leaves out zero-point energy, which matters with so much hydrogen.", "The cohesive energy is relative to free atoms, and not to free molecules.", "An organic compound can lie far above the hull and still keep, since its bonds change only over high barriers.", "The groups are judged by their atoms' distances, and leave out bonds to metals.", "A label such as C1 counts that element's sites, in the structure's order.", "The formation energy is relative to graphite, H₂ molecules, O₂ molecules and orthorhombic S₈.", "Our list of phases has no other structure of this formula, so none was compared.", "In a crystal of molecules, the gap in r²SCAN+rVV10 was typically 35 to 45% narrower than by G₀W₀ in our tests."], "values": {"formation_energy_eV_per_atom": -0.167, "energy_above_hull_meV_per_atom": 373, "cohesive_energy_eV_per_atom": 4.62, "band_gap_eV": 4.81, "gap_is_direct": false, "least_direct_gap_eV": 4.85, "density_g_per_cm3": 1.58, "volume_Å3_per_atom": 8.88, "magnetic_order": "none", "covalent_groups_of_non_metals_per_formula_unit": {"C12H14O5S": 1}, "dimensions_of_bonding": 0, "is_polar": false, "nearest_neighbours_Å": {"C–H": 1.09, "C–O": 1.22, "O–S": 1.44, "C–C": 1.47}, "neighbours": {"C1, C2, C4, C8, C11 and C12": "1 H at 1.09 Å and 3 C at 1.56 to 1.59 Å", "C3": "2 O at 1.22 and 1.34 Å and 1 C at 1.47 Å", "C5 and C7": "4 C at 1.47 to 1.59 Å", "C6": "3 H at 1.09 Å and 1 S at 1.76 Å", "C9": "2 H at 1.09 Å (109° apart), 1 O at 1.47 Å and 1 C at 1.48 Å (O–C–C 107°)", "C10": "3 H at 1.09 Å and 1 O at 1.44 Å", "H1, H2, H3, H4, H5, H6, H7, H8, H9, H10, H11, H12, H13 and H14": "1 C at 1.09 Å", "O1": "1 C at 1.22 Å", "O2": "1 C at 1.47 Å and 1 S at 1.58 Å (C–O–S 118°)", "O3 and O4": "1 S at 1.44 Å", "O5": "2 C at 1.34 and 1.44 Å (115° apart)", "S": "3 O (2 at 1.44 and 1 at 1.58 Å) and 1 C at 1.76 Å"}, "lowest_mixture_of_other_formulas": [{"formula": "H2O", "space_group": "R-3", "share_of_atoms": 0.469, "formation_energy_eV_per_atom": -1.067, "structure_is_from": "the Materials Project"}, {"formula": "C", "share_of_atoms": 0.344}, {"formula": "CH4", "space_group": "I-43m", "share_of_atoms": 0.156, "formation_energy_eV_per_atom": -0.258, "structure_is_from": "the Materials Project"}, {"formula": "S", "share_of_atoms": 0.031}], "energy_above_that_mixture_meV_per_atom": 373}, "structure": {"cell": {"a": 5.754, "b": 8.79, "c": 12.142, "alpha": 94.97, "beta": 104.48, "gamma": 104.49}, "sites": [["C", "2i", 0.0253, 0.3988, 0.1106], ["C", "2i", 0.0284, 0.3249, 0.2233], ["C", "2i", 0.2012, 0.2168, 0.9809], ["C", "2i", 0.2405, 0.5489, 0.1805], ["C", "2i", 0.2253, 0.3183, 0.0881], ["C", "2i", 0.23, 0.9206, 0.3727], ["C", "2i", 0.243, 0.4751, 0.2935], ["C", "2i", 0.2297, 0.2436, 0.2027], ["C", "2i", 0.2542, 0.5613, 0.4058], ["C", "2i", 0.4008, 0.0805, 0.8768], ["C", "2i", 0.442, 0.467, 0.1599], ["C", "2i", 0.4439, 0.3925, 0.2723], ["H", "2i", 0.1342, 0.7311, 0.7493], ["H", "2i", 0.1425, 0.6016, 0.9551], ["H", "2i", 0.1215, 0.8937, 0.2823], ["H", "2i", 0.2422, 0.671, 0.171], ["H", "2i", 0.248, 0.0418, 0.41], ["H", "2i", 0.225, 0.1199, 0.2065], ["H", "2i", 0.2411, 0.4831, 0.4706], ["H", "2i", 0.2778, 0.966, 0.881], ["H", "2i", 0.3273, 0.1197, 0.7957], ["H", "2i", 0.4147, 0.9029, 0.3835], ["H", "2i", 0.3899, 0.6111, 0.6629], ["H", "2i", 0.424, 0.6605, 0.4385], ["H", "2i", 0.4095, 0.926, 0.1137], ["H", "2i", 0.3922, 0.4772, 0.8655], ["O", "2i", 0.0029, 0.1513, 0.9086], ["O", "2i", 0.0326, 0.6216, 0.387], ["O", "2i", 0.1857, 0.1925, 0.5733], ["O", "2i", 0.2146, 0.8158, 0.5669], ["O", "2i", 0.4193, 0.1958, 0.9732], ["S", "2i", 0.0658, 0.7946, 0.4494]], "relaxed_in": "r²SCAN+rVV10", "before_relaxation": {"source": "a measured one from the Crystallography Open Database", "space_group": "P-1", "cell": {"a": 5.866, "b": 8.958, "c": 12.204, "alpha": 95.71, "beta": 103.01, "gamma": 104.1}, "sites": [["C", "2i", 0.0182, 0.3793, 0.1154], ["C", "2i", 0.0478, 0.3181, 0.2314], ["C", "2i", 0.1965, 0.2068, 0.9799], ["C", "2i", 0.2176, 0.5341, 0.1739], ["C", "2i", 0.2189, 0.3061, 0.0881], ["C", "2i", 0.2248, 0.917, 0.3728], ["C", "2i", 0.2472, 0.4731, 0.2904], ["C", "2i", 0.2508, 0.245, 0.2056], ["C", "2i", 0.2673, 0.5659, 0.4015], ["C", "2i", 0.4027, 0.083, 0.8708], ["C", "2i", 0.4199, 0.4606, 0.1478], ["C", "2i", 0.4487, 0.3994, 0.2638], ["H", "2i", 0.0862, 0.7337, 0.738], ["H", "2i", 0.1374, 0.6278, 0.9383], ["H", "2i", 0.1391, 0.8878, 0.2936], ["H", "2i", 0.2062, 0.6392, 0.1626], ["H", "2i", 0.227, 0.0221, 0.3989], ["H", "2i", 0.2626, 0.1401, 0.2169], ["H", "2i", 0.2744, 0.5014, 0.4608], ["H", "2i", 0.2996, 0.9813, 0.8697], ["H", "2i", 0.3395, 0.1231, 0.8038], ["H", "2i", 0.3887, 0.9101, 0.3823], ["H", "2i", 0.396, 0.5932, 0.6822], ["H", "2i", 0.4136, 0.6525, 0.4223], ["H", "2i", 0.436, 0.9241, 0.1278], ["H", "2i", 0.4458, 0.4877, 0.8826], ["O", "2i", 0.0085, 0.1471, 0.9079], ["O", "2i", 0.0491, 0.6242, 0.3878], ["O", "2i", 0.1652, 0.1985, 0.5623], ["O", "2i", 0.2329, 0.8138, 0.5644], ["O", "2i", 0.4103, 0.1864, 0.971], ["S", "2i", 0.0787, 0.7913, 0.4518]]}}, "measured": ["Measured at 130 K: a = 5.866 Å, b = 8.958 Å, c = 12.204 Å, α = 95.71°, β = 103.01° and γ = 104.10° (Harris et al., Organic & biomolecular chemistry, 2013; COD 7152914). The relaxed volume is 4.9% smaller. In the measured cell, the relaxed fractional coordinates put every atom but H within 0.19 Å of its measured place, and every H within 0.33 Å. A measured place of H is often rough, above all where it was found with X-rays, which hardly see H and put it too near the atom that it is bonded to."], "notes_on_the_results": {"notes": ["DFT reaches this structure both by itself and after a learned potential has taken the relaxation's first steps. No distortion of lower symmetry was looked for, except any that an order of spins or orbitals brings, so the crystal may be unstable against one.", "The strongest bonds, judged by their lengths, form separate C₁₂H₁₄O₅S groups, and the shortest contact between those is H–O at 2.22 Å. Between atoms other than H it is C–O at 3.28 Å.", "No moments survive from a start with parallel spins.", "The band gap is indirect, from the zone-boundary point k = (0.5, −0.5, 0) to the zone-boundary point k = (0, 0.5, −0.5). The least direct gap lies at a point near k = (−0.06, 0.45, 0.37). Here k is in the reciprocal axes of the conventional cell."]}, "run_times": {"relaxation_and_ground_state": ["The learned potential PET-MAD, first guess at the structure, which DFT may not use (64 atoms): 42 s on 4 vCPUs (AMD EPYC).", "r²SCAN+rVV10 single point, 2 runs (64 atoms, 16 k-points, spin-polarised): 19 to 22 s each on 16 vCPUs (Intel Xeon).", "r²SCAN+rVV10 relaxation, 3 runs (64 atoms): from 33 s (12 k-points, 12 steps) to 41 s (84 k-points, 2 steps) on 16 vCPUs (Intel Xeon), summing to 1.9 min.", "r²SCAN+rVV10 single point with band energies, 3 runs (64 atoms, 24 k-points): from 29 s (bands at 45 k-points) to 61 s (bands at 111 k-points) on 16 vCPUs (Intel Xeon), summing to 2.0 min.", "Together these used 76 vCPU-minutes."]}}